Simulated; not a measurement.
{"formula": "LiSr2(CN2)Br3", "space_group": "Fd-3m", "property": "point defect", "of": {"defect": "O on N's site"}, "method": {"name": "r²SCAN supercell at one k-point, searched from several starting structures in PBEsol, corrected for its size, and set against HSE06's band edges", "program": "VASP 6.6.1, with our DFT code for the band edges and the permittivity, and pydefect 0.10.1 for the correction"}, "notes": ["Charges from +1 to −1 were calculated, in a supercell of 72 atoms whose images lie 10.3 Å apart. There, at one mean-value k-point, away from Γ, VASP relaxed ten defect structures with PBEsol, and then, with r²SCAN, the best at each charge that the defect held. A relaxation stops, often at its first step in the second functional, once it is predicted to gain under 4 meV more in the first or 8 meV in the second, and that gain is counted. One that runs out of steps may have up to 50 meV left. The size correction (after Kumagai and Oba) uses a static permittivity of 12.5.", "Aligned by the mean electrostatic potential, HSE06's valence-band top lies 0.56 eV below r²SCAN's, and its conduction-band bottom 0.04 eV below r²SCAN's, whose gap is 4.70 eV with the supercell's settings. Unless it is said below, a deep level stays put while those edges move, so its depth changes by that edge's shift.", "The remaining notes are on the crystal's structure and ground state.", "The gap in r²SCAN is typically 20 to 30% too narrow, by our tests."], "caution": "Some of these results are doubtful; see the notes after them.", "values": {"host_band_gap_eV": 5.22, "stable_charges": [1, -1], "further_charges_may_be_stable": true, "transition_levels": [{"charges": "+1/-1", "above_valence_band_eV": 3.73, "below_conduction_band_eV": 1.49}], "formation_energy_with_fermi_level_at_valence_band_top_eV": {"+1": -1.16, "0": 2.65, "-1": 6.31}, "formation_energy_with_fermi_level_in_mid_gap_eV": 1.45, "growth_for_these_energies": {"favours_the_defect": "most", "chemical_potentials_from_elements_at_0_K_eV": {"O": -4.16, "N": -1.03}, "in_equilibrium_with": ["elemental C", "N₂ gas at 1000 K and 1 bar", "solid Li₂O from the Materials Project", "solid Sr₄OBr₆ from the Materials Project"]}, "capture_of_a_carrier": {"charge_before": -1, "captures": "hole", "zero_phonon_line_eV": 3.66, "relaxation_energy_eV": 1.39, "mean_phonon_energy_meV": 86, "huang_rhys_factor": null, "classical_barrier_to_nonradiative_capture_eV": 0.92, "emission_peak_if_radiative_eV": 2.27, "emission_width_at_300_K_eV": 0.84}}, "structure": {"origin_choice": 2, "cell": {"a": 14.632}, "sites": [["Li", "16c", 0, 0, 0], ["Sr", "32e", 0.2783, 0.2783, 0.2783], ["C", "16d", 0.5, 0.5, 0.5], ["N", "32e", 0.4517, 0.4517, 0.4517], ["Br", "48f", 0.3211, 0.125, 0.125]], "relaxed_in": "r²SCAN", "starting_structure": "a calculated one from the Materials Project"}, "ground_state": {"method": "r²SCAN", "program": "our DFT code", "energy_above_hull_meV_per_atom": 0, "magnetic_order": "none"}, "notes_on_the_results": {"notes": ["The level (+1/−1) takes more than one electron at once, but there the charge 0 lies 0.08 eV higher, so near that a negative U isn't shown.", "At a charge of +1, it has 1 C at 1.22 Å, where N had 1 C at 1.22 Å. At a charge of −1, it has 1 C at 1.39 Å, where N had 1 C at 1.22 Å.", "At a charge of −1 the defect can capture a hole from the valence-band top, which frees 3.66 eV. The atoms then move, by 6.4 amu^½ Å in mass-weighted distance, and give 1.39 eV to phonons, so the emission peaks at 2.27 eV. Of that relaxation, 0.34 eV is the correction for the cell's size, mostly for the ions' polarisation beyond it. The motion and its forces are only those within the cell. By the forces that set off that motion, the phonons' mean energy is 86 meV, and so the Huang–Rhys factor is 16. That makes the band 0.81 eV wide at half its height in the cold, and 0.84 eV at 300 K. The two states' parabolas cross 0.92 eV up, which is the classical barrier to capture without light. Any error in HSE06's gap passes into these energies. This capture is at the level (0/−1), 3.66 eV above the valence-band top and 1.56 eV below the conduction-band bottom. That isn't among the levels above, since the state at a charge of 0 misses being stable by 0.08 eV where it comes nearest. In that state, with one unpaired electron and 87% of the atoms' spin on one C, one N and one O, it has 1 C at 1.31 Å, where N had 1 C at 1.22 Å. Stiff modes rule the phonons' mean energy, and far softer ones the atoms' motion, so that Huang–Rhys factor can't be trusted. The hole is taken from its band's edge, though by this method it first traps itself in this crystal, by 0.70 eV, which would lower the zero-phonon line by as much. In our tests in GaN, this method's emission peaks were 0.15 to 0.9 eV too low.", "Br₂, N₂ and O₂ are taken as no richer than at 1000 K and 1 bar, and all else is at 0 K. With the Fermi level less than 1.16 eV above the valence-band top its energy is below zero, so it would form until it had pushed the Fermi level back.", "Only the nearest neighbours are listed, so longer bonds may be left out. HSE06 often makes so wide a gap too narrow, by a few tenths of an eV or, in the widest, by over 2 eV, so levels may lie further from one edge or both than is given, and one just inside the true gap may be missed. The edges' error also passes into the formation energies of charged states, and of those with a shallow or localised carrier."], "on_the_method": {"known_error": "Twenty donors' levels were 0.15 eV from measured ones on average, but the seven deeper than 0.1 eV were 0.4 off and the worst 1.4; formation energies were 0.5 eV off for Schottky and Frenkel pairs, nearly all in halides, and a like calculation of neutral oxygen vacancies was 0.8 eV off."}}, "run_times": {"this_property": ["Our DFT code, r²SCAN single point (36 atoms, 16 k-points): 15 s on 4 vCPUs (Intel Xeon).", "Our DFT code, HSE06 single point (36 atoms, 2×2×2 k-mesh): 86 s on 16 vCPUs (Intel Xeon).", "Our DFT code, r²SCAN single point with band energies (36 atoms, 3×3×3 k-mesh, bands at 4 k-points): 48 s on 4 vCPUs (Intel Xeon).", "Our DFT code, r²SCAN DFPT Γ-point phonons, permittivity and Born charges with their ground state (36 atoms, 16 k-points, further k-points of its own for the field's response): 2.1 min on 16 vCPUs (Intel Xeon).", "pydefect, finite-size charge corrections, 10 runs: 2 to 3 s each on 4 vCPUs, summing to 23 s.", "Its runs, timed or not, include those on the perfect crystal, and any on an element, but not those behind its hull of competing phases."]}}